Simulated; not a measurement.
{"conductor": "Mo (bcc)", "space_group": "Im-3m (229)", "shape": "a free-standing (100) film", "atoms_in_the_bare_cut's_repeat": "Mo4", "cover_on_the_upper_face": "F", "nominal_thickness_nm_at_r²SCAN's_lattice": 0.63, "series": ["The (100) films of Mo (bcc), with F on the upper face", "Covers on the 0.63 nm (100) film of Mo (bcc)"], "about": "The ballistic conductance counts the channels that are open along the current, with the atoms at rest. It's the most that this perfect periodic structure could pass, with ideal contacts, and isn't a resistivity: a real line conducts far less once it's longer than a mean free path, and roughness can scatter its surface's states most.", "method": "Plane-wave PAW DFT in VASP, in r²SCAN, PBEsol and RPBE, at 450 eV, with the datasets F and Mo_pv, about 13 Å of vacuum and no dipole correction. The structure is r²SCAN's, and in PBEsol and RPBE it's scaled evenly to that method's own bulk volume, without being relaxed again. The self-consistent run, which gives the work function, has a Gaussian smearing of 0.06 eV, and k-points that span 60 Å or more. In its fixed potential we took the bands and their slopes at 2295 k-points in r²SCAN, on a mesh that is 4 times as fine near the Fermi level. Our own script then continued each level linearly across its cell of that mesh, found the chemical potential at 300 K, and averaged the number of open channels over the electrons' energies. The bulk's values are calculated likewise, along the same direction. The nominal thickness is that of a layer that holds the conductor's atoms at the bulk's mean volume for an atom. The adsorption energy is over the bare film and half of a molecule of F2, at 0 K and with no zero-point energy, so a negative one binds. 1 fΩ m² is 10⁻¹⁵ Ω m², and one quantum is 77.5 µS.", "structure_found_by": "It's a flat cut through the crystal. It keeps r²SCAN's bulk lattice along its plane, in the shortest repeat. PBEsol relaxed all its atoms, both as cut and from a shaken start with no symmetry. The shaken one ended no lower, to within 4 meV, so r²SCAN then relaxed the other. Longer repeats and other packings weren't searched, so it needn't be the lowest form, and a real film might reconstruct or break up. One F atom in each repeat was then set on the upper face at 6 places in turn, and the whole film was shaken and relaxed in PBEsol. Those ended up to 0.20 eV apart, and r²SCAN relaxed the lowest, in any symmetry that it nearly had and that cost it no energy. It did the same for the next that was over 0.02 eV higher, and this is the lower of the two. Other coverages, other orders and starts beneath the face weren't tried. The cover has one atom in each repeat of the bare film, or 10.1 per nm². It's perfectly ordered, so it changes the bands but scatters nothing. Its atoms lie 3.2 Å apart, in rows that are 3.2 Å apart and run at 0° to [001] and 45° to [011]. r²SCAN's relaxation has 0.1 eV of smearing, and k-points that span 40 Å or more. With those it also tried a start with parallel moments and one with mixed signs. No moment of 0.1 μB stayed that lowers the cell by 3 meV, so the final runs start with no spin. The bare film, with which it's compared, is magnetic.", "tests": "Our sums gave free electrons' exact conductance within 1% in one, two and three dimensions, but they can miscount at a node or a small gap, usually upwards, unless the mesh there is very fine. Several metals' bulk conductances are within about 1% of those that a second code, our DFT code, gave by another method, and CoSi's and CuAl2's within 3%. A finer mesh moved most tested bulks' by at most about 1%. In seven films, of Cu, Ru, Mo, NiAl, MoP, CoSi and NbAs, a cutoff of 600 eV, 5 Å more vacuum, denser k-points or a finer mesh for the bands moved r²SCAN's conductance by at most 1.1%, its excess energy by 0.4% and its work function by 0.03 eV (0.7%). ", "lab_check": "The conductance hasn't been checked against measurements. The work functions missed our check, on 24 clean faces of ten elements, in films of 1.5 nm or more, against Derry, Kern and Worth's recommended values (as arXiv:1902.07811 quotes them). On average r²SCAN's were 0.28 eV (5.9%) off, PBEsol's 0.20 eV (4.2%) and RPBE's 0.41 eV (8.7%), mostly too low, where our mark was 5%. Their changes between faces were 38 to 43% off, against a mark of 35%, though about 89% had the right sign.", "doubts": ["Some of these results are doubtful; see the notes after them."], "results": {"r²SCAN": {"ballistic_conductance_along": {"[001]": {"in_quanta_of_2e2_over_h_per_nm_of_width": 6.84, "per_area_of_the_cross_section_per_fOhm_m2": 0.841, "the_bulk's_per_fOhm_m2": 1.23, "over_the_bulk's": 0.683, "over_the_bare_film's": 0.702, "quanta_with_the_chemical_potential_shifted_by_eV": {"-0.2": 7.69, "-0.1": 7.07, "+0.1": 6.64, "+0.2": 6.55}, "conductivity_over_the_bulk's_if_all_states_had_one_lifetime": 0.434}, "[011]": {"in_quanta_of_2e2_over_h_per_nm_of_width": 6.25, "per_area_of_the_cross_section_per_fOhm_m2": 0.768, "the_bulk's_per_fOhm_m2": 1.15, "over_the_bulk's": 0.668, "over_the_bare_film's": 0.693, "quanta_with_the_chemical_potential_shifted_by_eV": {"-0.2": 7.88, "-0.1": 6.8, "+0.1": 6.62, "+0.2": 6.9}, "conductivity_over_the_bulk's_if_all_states_had_one_lifetime": 0.398}}, "density_of_states_at_the_chemical_potential_per_eV_and_atom_of_the_conductor": 0.626, "the_bulk's_density_of_states": 0.543, "mean_of_the_two_faces'_work_functions_eV": 4.63, "adsorption_energy_eV_per_atom": -4.55}, "PBEsol": {"lengths_scaled_by": 0.992, "ballistic_conductance_along": {"[001]": {"in_quanta_of_2e2_over_h_per_nm_of_width": 7.17, "per_area_of_the_cross_section_per_fOhm_m2": 0.888, "the_bulk's_per_fOhm_m2": 1.31, "over_the_bulk's": 0.676, "over_the_bare_film's": 0.639, "quanta_with_the_chemical_potential_shifted_by_eV": {"-0.2": 8.22, "-0.1": 7.55, "+0.1": 7.33, "+0.2": 7.38}, "conductivity_over_the_bulk's_if_all_states_had_one_lifetime": 0.439}, "[011]": {"in_quanta_of_2e2_over_h_per_nm_of_width": 6.33, "per_area_of_the_cross_section_per_fOhm_m2": 0.783, "the_bulk's_per_fOhm_m2": 1.23, "over_the_bulk's": 0.634, "over_the_bare_film's": 0.635, "quanta_with_the_chemical_potential_shifted_by_eV": {"-0.2": 8.32, "-0.1": 7.2, "+0.1": 6.98, "+0.2": 7.35}, "conductivity_over_the_bulk's_if_all_states_had_one_lifetime": 0.375}}, "density_of_states_at_the_chemical_potential_per_eV_and_atom_of_the_conductor": 0.653, "the_bulk's_density_of_states": 0.584, "mean_of_the_two_faces'_work_functions_eV": 4.68, "adsorption_energy_eV_per_atom": -4.33}, "RPBE": {"lengths_scaled_by": 1.0062, "ballistic_conductance_along": {"[001]": {"in_quanta_of_2e2_over_h_per_nm_of_width": 6.96, "per_area_of_the_cross_section_per_fOhm_m2": 0.85, "the_bulk's_per_fOhm_m2": 1.25, "over_the_bulk's": 0.682, "over_the_bare_film's": 0.633, "quanta_with_the_chemical_potential_shifted_by_eV": {"-0.2": 8.03, "-0.1": 7.27, "+0.1": 6.88, "+0.2": 6.91}, "conductivity_over_the_bulk's_if_all_states_had_one_lifetime": 0.437}, "[011]": {"in_quanta_of_2e2_over_h_per_nm_of_width": 6.22, "per_area_of_the_cross_section_per_fOhm_m2": 0.759, "the_bulk's_per_fOhm_m2": 1.17, "over_the_bulk's": 0.65, "over_the_bare_film's": 0.635, "quanta_with_the_chemical_potential_shifted_by_eV": {"-0.2": 8.29, "-0.1": 7.02, "+0.1": 6.73, "+0.2": 7.05}, "conductivity_over_the_bulk's_if_all_states_had_one_lifetime": 0.385}}, "density_of_states_at_the_chemical_potential_per_eV_and_atom_of_the_conductor": 0.688, "the_bulk's_density_of_states": 0.602, "mean_of_the_two_faces'_work_functions_eV": 4.5, "adsorption_energy_eV_per_atom": -4.02}}, "agreement_on_the_conductance_per_area": {"[001]": {"range_across_methods_as_percent_of_their_mean": 5, "it_is": "below the bulk's in every method"}, "[011]": {"range_across_methods_as_percent_of_their_mean": 3, "it_is": "below the bulk's in every method"}}, "inside_the_film": {"about": "In r²SCAN. The shares of the conductance along [001] weigh each state by its projections on the atoms' spheres, which favour d orbitals.", "layers": 4, "spacings_of_the_top_layers_in_the_bulk_and_here_A": [[1.577, 1.478], [1.577, 1.662], [1.577, 1.352]], "the_cover": {"atoms_per_nm2": 10.1, "height_over_the_conductor's_highest_atom_A": 1.43, "bonds_within_1.25_times_its_shortest_A": {"Mo": [2.13, 2.13]}, "percent_of_the_conductance": 1.6}, "percent_of_the_conductance_by_layer_from_the_top": [["Mo", 26.6], ["Mo", 16.1], ["Mo", 15.3], ["Mo", 40.4]]}, "structure_in_r²SCAN": {"repeat_A": [[3.1541, 0.0, 0.0], [0.0, 3.1541, 0.0]], "currents'_directions": {"[001]": [1.0, 0.0, 0.0], "[011]": [0.707, -0.707, 0.0]}, "atoms_A": [["Mo", 1.595, 1.481, 7.633], ["Mo", 0.018, -0.096, 8.984], ["Mo", 1.595, 1.481, 10.647], ["Mo", 0.018, -0.096, 12.124], ["F", 0.018, 1.481, 13.551]]}, "notes_on_the_results": {"doubts": ["Of the bare film. It has moments in r²SCAN, unlike the bulk in these runs. r²SCAN tends to overestimate a metal's moments, so they may be too large or spurious.", "Of the bare film. The methods differ by over half on the largest moment, which is part of their spread."]}, "run_times": ["r²SCAN relaxation of a bulk crystal, in VASP, 2 runs (1 atoms): 13 to 24 s each on 16 vCPUs (AMD EPYC).", "r²SCAN bands of a bulk crystal, in VASP (1 atoms): 185 s on 16 vCPUs (AMD EPYC).", "PBEsol relaxation of a bulk crystal, in VASP, 2 runs (1 atoms): 6 to 12 s each on 16 vCPUs (AMD EPYC).", "PBEsol bands of a bulk crystal, in VASP (1 atoms): 104 s on 16 vCPUs (AMD EPYC).", "RPBE relaxation of a bulk crystal, in VASP, 2 runs (1 atoms): 9 to 10 s each on 16 vCPUs (AMD EPYC).", "RPBE bands of a bulk crystal, in VASP (1 atoms): 79 s on 16 vCPUs (AMD EPYC).", "PBEsol relaxation of a film, in VASP, 10 runs (4 to 5 atoms): 30 to 379 s each on 16 vCPUs (AMD EPYC, Intel Xeon).", "r²SCAN relaxation of a film, in VASP, 5 runs (4 to 5 atoms): 95 to 312 s each on 16 vCPUs (AMD EPYC, Intel Xeon).", "r²SCAN single point of a film, in VASP, 8 runs (4 to 5 atoms): 144 to 515 s each on 16 vCPUs (AMD EPYC, Intel Xeon).", "r²SCAN bands of a film, in VASP, 2 runs (4 to 5 atoms): 2,200 to 3,235 s each on 16 vCPUs (AMD EPYC).", "r²SCAN single point of a bulk crystal, in VASP (1 atoms): 25 s on 16 vCPUs (Intel Xeon).", "PBEsol bands of a film, in VASP, 2 runs (4 to 5 atoms): 1,002 to 1,130 s each on 16 vCPUs (AMD EPYC).", "PBEsol single point of a film, in VASP, 2 runs (4 atoms): 89 to 98 s each on 16 vCPUs (AMD EPYC, Intel Xeon).", "PBEsol single point of a bulk crystal, in VASP (1 atoms): 27 s on 16 vCPUs (Intel Xeon).", "RPBE bands of a film, in VASP, 2 runs (4 to 5 atoms): 1,170 to 1,227 s each on 16 vCPUs (AMD EPYC, Intel Xeon).", "RPBE single point of a film, in VASP, 2 runs (4 atoms): 101 to 172 s each on 16 vCPUs (AMD EPYC, Intel Xeon).", "RPBE single point of a bulk crystal, in VASP (1 atoms): 15 s on 16 vCPUs (AMD EPYC).", "r²SCAN relaxation of a molecule, in VASP, 2 runs (2 atoms): 22 to 31 s each on 16 vCPUs (AMD EPYC).", "r²SCAN single point of a molecule, in VASP (2 atoms): 42 s on 16 vCPUs (AMD EPYC).", "PBEsol relaxation of a molecule, in VASP, 2 runs (2 atoms): 6 to 47 s each on 16 vCPUs (AMD EPYC).", "PBEsol single point of a molecule, in VASP (2 atoms): 12 s on 16 vCPUs (AMD EPYC).", "RPBE relaxation of a molecule, in VASP, 2 runs (2 atoms): 8 to 17 s each on 16 vCPUs (AMD EPYC).", "RPBE single point of a molecule, in VASP (2 atoms): 12 s on 16 vCPUs (AMD EPYC)."]}